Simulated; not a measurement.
{"formula": "RhCuZn3", "space_group": "Cmcm", "property": "orbital make-up of the electronic states", "method": {"name": "r²SCAN, with Löwdin's projections of the states", "program": "our DFT code", "known_error": "In our tests on 61 crystals, our DFT code and VASP agreed within 0.05 eV on a centre and 1 point on a share nine times in ten, but another choice of orbitals often changes a share by 10 to 60% of itself, and typically moves a centre by 0.1 eV, or by 0.3 for an early metal's d and 0.7 for a metal's p."}, "notes": ["Our DFT code projects the states on free atoms' orbitals, made orthogonal by Löwdin's method, and our own script averages over energy, so counts and shares are approximate.", "A shell's centre is the mean energy of the middle 80% of its filled states, over all its element's atoms, and its marks are the means around their 10% and 90% points. Its count includes its share of the bonds, so a formally empty shell has one too.", "In our tests against measurement (in arXiv:1505.05245 and arXiv:2007.11150), r²SCAN put the d states of Zn and Cd 1.6 to 3.2 eV too high.", "Energies are from the Fermi level, and states are counted down to −12 eV, or −17 for Zn 3d. A shell may have gaps between its marks, so its centre is a mean and needn't be a level. Weight in a distant band can pull a mark far out, and the centre too.", "Densities of states are of both spins, and are converged to about 5%, except beside narrow peaks and in dips. Those at the Fermi level are averaged over about 0.1 eV, so beside a steep edge they take in its tail."], "caution": "Some of these results are doubtful; see the notes after them.", "structure": {"cell": {"a": 3.868, "b": 17.727, "c": 3.849}, "sites": [["Rh", "4c", 0, 0.1505, 0.25], ["Cu", "4c", 0, 0.3461, 0.25], ["Zn", "4c", 0, 0.5556, 0.25], ["Zn", "4c", 0, 0.7504, 0.25], ["Zn", "4c", 0, 0.9467, 0.25]], "relaxed_in": "r²SCAN", "starting_structure": "a calculated one from the Alexandria database"}, "values": {"filled_shells": {"Rh 4d": {"electrons_per_atom": 8.9, "centre_eV": -2.43, "lower_mark_eV": -5.1, "upper_mark_eV": -1.0}, "Cu 3d": {"electrons_per_atom": 9.8, "centre_eV": -3.21, "lower_mark_eV": -4.3, "upper_mark_eV": -2.0}, "Zn 3d": {"electrons_per_atom": 10.0, "centre_eV": -7.62, "lower_mark_eV": -8.2, "upper_mark_eV": -7.0}}, "states_at_the_fermi_level_per_eV_per_atom": 0.25, "mean_states_per_eV_per_atom_in_ranges_from_the_fermi_level": {"−1.5 to 0 eV": 0.48, "−0.3 to 0 eV": 0.29, "0 to 0.3 eV": 0.25, "0 to 1.5 eV": 0.29}, "shares_at_the_fermi_level_percent": {"Rh 4d": 30, "Cu 3d": 5, "Zn 3d": 2, "the rest": 63}, "states_at_the_fermi_level_per_eV_per_atom_of_its_element": {"Rh 4d": 0.38, "Cu 3d": 0.066, "Zn 3d": 0.008}}, "ground_state": {"method": "r²SCAN", "program": "our DFT code", "energy_above_hull_meV_per_atom": 62, "magnetic_order": "none"}, "notes_on_the_results": {"notes": ["Within 1.5 eV of the Fermi level the density of states, per eV and atom and averaged over about 0.1 eV, is highest (0.78) at the lower end of that range. Within 1.5 eV of the Fermi level it is lowest (0.22) at the upper end of that range.", "The rest of the states lies in shells that aren't named, such as most elements' outer s, or in no orbital, as between the atoms. At the Fermi level it is so large that the named shells are a poor description. Most metals' empty p shells aren't projected on, so their neighbours' counts and shares take in part of that weight."]}, "run_times": {"this_property": ["Our DFT code, r²SCAN single point with density of states (10 atoms, 9×9×9 k-mesh, 17×17×17 k-mesh for the density of states): 48 s on 16 vCPUs (AMD EPYC)."]}}